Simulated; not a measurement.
{"material": "amorphous Co₇₇Y₂₃", "nominal_atomic_percent": {"Co": 77.0, "Y": 23.0}, "how_its_cells_were_made": "The learned potential PET-OMat-S 1.0 cooled 4 melts of about 100 atoms (starting temperature 1600 to 1900 K) at 13 to 15 K/ps, with its pressure corrected to DFT's, to 45% of their starting temperature, and then to 300 K in a few ps. VASP, in r²SCAN at one k-point, with collinear spin from a ferromagnetic start, then relaxed each glass's atoms and volume at 0 K. So fast a quench leaves more disorder than a real glass has, and the composition may really crystallise or unmix.", "cell": "Number 3 of 4. One cell's values scatter about the glass's.", "atoms_in_the_cell": {"Co": 77, "Y": 23}, "structure": {"method": "A learned potential's quench, relaxed in r²SCAN by VASP.", "cubic_cell_side_angstrom": 11.487, "positions_angstrom": {"Co": [[7.45, 8.32, 6.42], [9.14, 3.26, 4.65], [7.36, 7.84, 9.75], [3.61, 9.77, 8.15], [1.75, 1.24, 8.73], [9.53, 2.13, 10.1], [3.78, 1.43, 4.73], [11.36, 2.43, 5.02], [6.48, 10.67, 3.07], [7.61, 7.04, 0.34], [8.82, 5.35, 3.74], [8.83, 10.76, 2.53], [8.95, 6.18, 10.08], [1.17, 5.62, 3.4], [5.77, 10.81, 9.2], [5.59, 9.97, 6.9], [9.84, 8.87, 5.72], [7.1, 0.23, 7.3], [5.65, 9.02, 4.81], [1.89, 1.87, 6.13], [7.77, 10.44, 5.4], [11.17, 7.22, 6.75], [3.63, 0.27, 9.85], [8.42, 0.04, 9.42], [8.97, 6.54, 5.89], [5.66, 0.0, 5.14], [9.98, 10.94, 4.66], [2.99, 7.73, 9.96], [7.54, 9.59, 8.39], [7.82, 0.95, 4.03], [10.92, 4.31, 3.15], [2.05, 7.98, 7.62], [3.39, 5.51, 4.19], [9.12, 0.5, 0.2], [10.04, 5.58, 8.01], [9.26, 7.9, 7.99], [2.47, 3.54, 7.81], [7.31, 3.22, 3.2], [7.35, 1.17, 1.65], [3.46, 10.25, 5.76], [4.12, 10.56, 3.54], [11.35, 0.38, 6.45], [5.36, 7.68, 0.17], [1.48, 10.68, 1.45], [10.86, 7.1, 4.31], [3.01, 5.62, 9.11], [3.33, 5.69, 6.66], [1.2, 4.21, 10.05], [1.49, 4.15, 5.52], [0.88, 8.59, 0.63], [1.09, 5.47, 7.51], [8.55, 1.94, 7.99], [0.83, 9.04, 5.68], [3.57, 7.91, 5.71], [4.73, 4.3, 7.9], [4.6, 7.36, 3.67], [1.53, 6.64, 5.5], [10.43, 4.31, 10.34], [8.45, 4.02, 9.01], [3.78, 3.55, 5.72], [0.33, 4.23, 0.89], [4.45, 9.46, 10.4], [11.25, 9.45, 7.75], [8.65, 4.25, 6.69], [7.66, 6.11, 7.95], [9.34, 10.69, 7.3], [10.84, 9.31, 3.27], [5.14, 8.91, 2.14], [10.83, 5.02, 5.54], [9.22, 1.31, 5.92], [4.8, 3.53, 3.62], [3.27, 8.87, 0.78], [1.71, 10.83, 7.22], [5.67, 2.88, 1.42], [10.77, 0.31, 8.89], [5.53, 1.36, 3.22], [10.72, 10.49, 1.24]], "Y": [[5.99, 5.63, 2.13], [6.08, 5.22, 10.25], [0.35, 6.87, 9.74], [10.25, 1.56, 2.65], [11.13, 3.0, 7.77], [4.23, 1.11, 7.48], [2.06, 8.31, 3.23], [5.11, 7.53, 8.16], [3.5, 2.99, 10.53], [6.6, 1.82, 10.19], [4.09, 0.2, 1.06], [1.5, 10.13, 10.06], [6.52, 2.65, 5.93], [1.35, 11.4, 4.12], [8.67, 3.93, 0.85], [6.99, 10.03, 0.27], [10.49, 6.77, 1.46], [0.51, 1.59, 11.28], [6.14, 5.83, 5.45], [8.03, 8.21, 3.41], [2.71, 5.96, 0.76], [2.21, 3.01, 2.87], [9.78, 9.28, 10.38]]}}, "density": {"method": "The volume that VASP's r²SCAN gave after the learned potential's quench.", "known_error": "Against 31 measured amorphous metals it was 3% high on average, and its root-mean-square error in a change was 9%.", "g_per_cm3": 7.21}}